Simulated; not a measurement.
{"formula": "K2BaSbF", "space_group": "P4/mmm", "property": "Mössbauer parameters", "of": {"nucleus": "121Sb"}, "method": {"name": "r²SCAN+rVV10", "program": "dft", "known_error": "In our tests its isomer shifts missed 16 measured ones by 0.5 mm/s on average, and its quadrupole couplings missed 83 measured ones of various elements, three of them Sb's, by 10% in the median."}, "notes": ["The parameters are for atoms at rest. Velocities are for the γ ray of 37.13 keV. The coupling is eQVzz, for the ground level's tabulated quadrupole moment Q of −543 mb (Stone, IAEA, INDC(NDS)-0833, 2021).", "The isomer shift is against InSb, from the density at the nucleus by a straight line that is fitted to the measured shifts of 16 sites. In our tests that line put InSb itself at +0.47 mm/s, and not at zero. How well it ranks similar crystals hasn't been tested.", "Spin–orbit coupling is left out, which can move the gradients at and beside Sb. In our tests it moved some heavy elements' by next to nothing, and Bi's in Bi₂Se₃ by over half.", "The remaining notes are on the crystal's structure and ground state.", "Without spin–orbit coupling, a narrow gap in r²SCAN+rVV10 of a compound of Sb, Te, Hg or Tl can be too wide as well as too narrow.", "With spin–orbit coupling a gap in r²SCAN+rVV10 is usually too narrow, so it needn't be nearer the real one than the gap without."], "values": {"sites": {"Sb": {"isomer_shift_mm_per_s": 1.32, "quadrupole_coupling_mm_per_s": -1.76, "Vzz_1e21_V_per_m2": 4.02, "asymmetry": 0, "Vzz_axis": "along c"}}}, "structure": {"cell": {"a": 5.177, "c": 5.556}, "sites": [["K", "2e", 0, 0.5, 0.5], ["Ba", "1a", 0, 0, 0], ["Sb", "1c", 0.5, 0.5, 0], ["F", "1b", 0, 0, 0.5]], "relaxed_in": "r²SCAN+rVV10", "starting_structure": "a calculated one from the Alexandria database"}, "ground_state": {"method": "r²SCAN+rVV10", "program": "dft", "energy_above_hull_meV_per_atom": 0, "magnetic_order": "none"}, "notes_on_the_results": {"notes": ["By Löwdin's projections, Sb's valence shell holds 1.62 s and 4.39 p electrons, of which the p orbital along the axis of Vzz holds 1.51 electrons, and the two across it 1.44 each on average. These counts move charge from anions to cations, so they compare only between sites with like neighbours, and to about 0.03 electron. In our tests an imbalance of under 0.2 electron followed the gradient poorly. In a few test crystals an s electron was worth about −19 mm/s of shift, and a p electron +1."]}, "run_times": {"this_property": ["r²SCAN+rVV10 single point with electric field gradients (5 atoms, 250 k-points): 10 s on 4 vCPUs (Intel Xeon).", "r²SCAN+rVV10 single point (5 atoms, 250 k-points): 11 s on 4 vCPUs (Intel Xeon).", "Together these used 84 vCPU-seconds."]}}